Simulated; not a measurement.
{"formula": "LaRu2C2", "space_group": "Fddd", "property": "electric field gradients and quadrupole couplings", "method": {"name": "r²SCAN", "program": "dft", "known_error": "In our tests on 74 crystals, 83 quadrupole couplings of various elements lay typically 10% from the measured ones, and within 25% four times in five, though small ones can be far off."}, "notes": ["The gradients are for atoms at rest. Vzz is the tensor's principal value of largest size. A coupling is the size of eQVzz/h, for the isotope's tabulated quadrupole moment Q (Stone, IAEA, INDC(NDS)-0833, 2021)."], "caution": "Some of these results are doubtful; see the notes after them.", "structure": {"origin_choice": 2, "cell": {"a": 6.325, "b": 9.115, "c": 9.791}, "sites": [["La", "8a", 0.125, 0.125, 0.125], ["Ru", "16g", 0.125, 0.125, 0.4894], ["C", "16f", 0.125, 0.4438, 0.125]], "relaxed_in": "r²SCAN", "starting_structure": "a calculated one, made by putting other elements into a structure from the Materials Project or the Crystallography Open Database and relaxing it with the learned potential PET-OMat"}, "values": {"sites": {"La": {"Vzz_1e21_V_per_m2": 4.11, "asymmetry": 0.28, "Vzz_axis": "along c", "isotope": "139La", "quadrupole_coupling_size_MHz": 20.5, "highest_NQR_line_MHz": 4.35}, "Ru": {"Vzz_1e21_V_per_m2": -4.63, "asymmetry": 0.7, "isotope": "101Ru", "quadrupole_coupling_size_MHz": 51.5, "highest_NQR_line_MHz": 14.3}, "C": {"Vzz_1e21_V_per_m2": -1.56, "asymmetry": 0.77}}}, "ground_state": {"method": "r²SCAN", "program": "dft", "energy_above_hull_meV_per_atom": 40, "magnetic_order": "none"}, "notes_on_the_results": {"notes": ["At Ru and C, a coarser mesh of k-points may change the gradient by up to a quarter, or by 0.04 × 10²¹ V/m² where it is small."]}, "run_times": {"this_property": ["r²SCAN single point with electric field gradients, 2 runs (10 atoms): 12 s (1,372 k-points) and 18 s (2,880 k-points) on 16 vCPUs (AMD EPYC)."]}}